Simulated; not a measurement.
{"formula": "AgCrHfS4", "space_group": "P2/m", "property": "band gap", "method": {"name": "HSE06, without phonons or spin–orbit coupling, but for the values that name the coupling", "program": "dft", "known_error": "In our tests on 44 magnetic insulators of 3d metals, HSE06 missed the measured gap, mostly an edge of absorption, by 0.7 eV on average, and was usually too wide."}, "notes": ["Whether the gap is direct is judged in the zone of the magnetic cell, which is twice as large as the crystal's primitive cell and folds its bands.", "HSE06 can open a false gap in a magnetic chalcogenide, pnictide or intermetallic compound of V, Cr, Fe, Co or Ni that is really a metal, or make a real gap far too wide: in one of our tests three times the measured one.", "That is with the moments along c, and is only an estimate, since a magnet's band edges may be other states in the two methods.", "The remaining notes are on the crystal's structure and ground state.", "r²SCAN can choose the wrong magnetic order, or give one to a crystal that really has none."], "caution": "The crystal's structure or ground state is in some doubt; see the notes after the results.", "values": {"band_gap_eV": 1.73, "gap_type": "indirect", "least_direct_gap_eV": 1.79, "band_gap_with_spin_orbit_eV": 1.72}, "structure": {"cell": {"a": 6.128, "b": 3.604, "c": 12.964, "beta": 86.31}, "sites": [["Ag", "1a", 0, 0, 0], ["Ag", "1h", 0.5, 0.5, 0.5], ["Cr", "2m", 0.0385, 0, 0.7478], ["Hf", "2n", 0.5268, 0.5, 0.7541], ["S", "2m", 0.2788, 0, 0.3569], ["S", "2m", 0.3437, 0, 0.8648], ["S", "2n", 0.1309, 0.5, 0.1461], ["S", "2n", 0.2011, 0.5, 0.6432]], "relaxed_in": "r²SCAN", "starting_structure": "a calculated one from the Materials Project"}, "ground_state": {"method": "r²SCAN", "program": "dft", "energy_above_hull_meV_per_atom": 28, "band_gap_eV": 1.17, "band_gap_with_spin_orbit_eV": 1.17, "magnetic_order": "antiferromagnetic"}, "notes_on_the_results": {"notes": ["The gap with spin–orbit coupling is HSE06's, less the 0.01 eV that the coupling takes from the gap in r²SCAN on this structure.", "The remaining notes are on the crystal's structure and ground state.", "Another structure of this formula, one from the Materials Project in space group Imma, lies 24 meV per atom below the crystal."]}, "run_times": {"this_property": ["HSE06 single point with band energies (28 atoms, 18 k-points, bands at 11 k-points, spin-polarised): 95 s on 32 vCPUs (Intel Xeon)."]}}